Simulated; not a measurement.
{"formula": "P4S3I2", "space_group": "I-42d", "property": "orbital make-up of the electronic states", "method": {"name": "r²SCAN+rVV10, with Löwdin's projections of the states", "program": "our DFT code", "known_error": "In our tests on 61 crystals, our DFT code and VASP agreed within 0.05 eV on a centre and 1 point on a share nine times in ten, but another choice of orbitals often changes a share by 10 to 60% of itself, and typically moves a centre by 0.1 eV, or by 0.3 for an early metal's d and 0.7 for a metal's p."}, "notes": ["Our DFT code projects the states on free atoms' orbitals, made orthogonal by Löwdin's method, and our own script averages over energy, so counts and shares are approximate.", "A shell's centre is the mean energy of the middle 80% of its filled states, over all its element's atoms, and its marks are the means around their 10% and 90% points. Its count includes its share of the bonds, so a formally empty shell has one too.", "Energies are from the valence-band top, and states are counted down to −17 eV. A shell may have gaps between its marks, so its centre is a mean and needn't be a level. Weight in a distant band can pull a mark far out, and the centre too.", "The shares of the highest filled and the lowest empty state are means over any states that are degenerate with them. Those within 0.3 eV can differ, since a flatter band nearby can outweigh that state.", "The rest of the states lies in shells that aren't named, such as most elements' outer s, or in no orbital, as between the atoms.", "These states are calculated without spin–orbit coupling, which would split I 5p.", "The remaining notes are on the crystal's structure and ground state.", "In a crystal of molecules, the gap in r²SCAN+rVV10 was typically 35 to 45% narrower than by G₀W₀ in our tests."], "values": {"filled_shells": {"P 3p": {"electrons_per_atom": 3.1, "centre_eV": null, "lower_mark_eV": null, "upper_mark_eV": -0.9}, "S 3p": {"electrons_per_atom": 4.3, "centre_eV": null, "lower_mark_eV": null, "upper_mark_eV": -0.9}, "I 5p": {"electrons_per_atom": 5.1, "centre_eV": -1.7, "lower_mark_eV": -4.5, "upper_mark_eV": -0.5}}, "shares_within_0.3_eV_of_the_valence_band_top_percent": {"P 3p": 44, "I 5p": 31, "S 3p": 19, "the rest": 6}, "shares_within_0.3_eV_of_the_conduction_band_bottom_percent": {"P 3p": 37, "I 5p": 23, "S 3p": 18, "the rest": 22}, "shares_of_the_highest_filled_state_percent": {"P 3p": 51, "I 5p": 23, "S 3p": 21, "the rest": 6}, "shares_of_the_lowest_empty_state_percent": {"P 3p": 35, "I 5p": 22, "S 3p": 19, "the rest": 23}}, "structure": {"cell": {"a": 11.747, "c": 14.921}, "sites": [["P", "16e", 0.0093, 0.136, 0.2225], ["P", "16e", 0.0998, 0.1349, 0.8688], ["S", "8c", 0, 0, 0.3134], ["S", "16e", 0.0807, 0.63, 0.3744], ["I", "16e", 0.1386, 0.2063, 0.4864]], "relaxed_in": "r²SCAN+rVV10", "starting_structure": "a calculated one from the Materials Cloud three-dimensional crystals database, as copied in the data set Massive Atomic Diversity"}, "ground_state": {"method": "r²SCAN+rVV10", "program": "our DFT code", "energy_above_hull_meV_per_atom": 0, "magnetic_order": "none"}, "notes_on_the_results": {"notes": ["Part of P 3p lies far down, among the s bands, which pull its lower mark down to −11.6 eV, and can pull its centre too, which comes out at −4.20 eV, so neither is given as a value.", "Part of S 3p lies far down, among the s bands, which pull its lower mark down to −8.2 eV, and can pull its centre too, which comes out at −3.35 eV, so neither is given as a value."]}, "run_times": {"this_property": ["Our DFT code, r²SCAN+rVV10 single point with density of states (36 atoms, 3×3×3 k-mesh, 7×7×7 k-mesh for the density of states): 3.7 min on 16 vCPUs (Intel Xeon)."]}}